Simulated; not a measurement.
{"formula": "BaPdAs2", "space_group": "Cmcm", "property": "Seebeck coefficient against doping and temperature", "of": {"carriers": "electrons"}, "method": {"name": "Boltzmann equation at a constant relaxation time, on r²SCAN's bands with spin–orbit coupling", "program": "The DFT code and BoltzTraP2 26.3.1", "known_error": "In our tests on six undoped semimetals at 300 K, it had the wrong sign in four, and missed the measured coefficients by 9 to 177 μV/K. In later tests with the DFT code on ScAs and WSi₂, whose bands overlap by over 1 eV, it had the right signs, and missed their small coefficients by up to 7 μV/K. Our only test on a doped crystal whose bands overlap by over 0.1 eV in r²SCAN was Cu₃SbSe₄, which is really a semiconductor, and there it missed measured coefficients by up to 340 μV/K. Our checks add no k-points between the lines that a note describes, so a value can occasionally be off by several times what they show, above all where many bands cross near an edge, as in a supercell."}, "notes": ["Each mass is that of one parabolic band with as many electrons and the same conductivity or Seebeck coefficient. Those are of the electrons alone, and count the undoped crystal's own among them.", "The values without an axis are for grains of all orientations side by side.", "While one sign of carrier conducts, the coefficient depends on how the relaxation time changes with energy, and not on its length. The second set of values has scattering in proportion to the density of states, which in doped crystals missed measurements by more, nearly always falling short, and sometimes had the wrong sign. Among undoped semimetals it had the measured sign in CoSi, NbP, NbAs, TaAs and ScAs, but on r²SCAN's bands not in Fe₂VAl.", "Doping only moves the Fermi level in the static crystal's bands, which is crude at 10²¹ per cm³. Phonon drag and polarons are left out, and whether the crystal can be so doped or so heated isn't calculated."], "caution": "Some of these results are doubtful; see the notes after them.", "structure": {"cell": {"a": 4.727, "b": 17.349, "c": 4.608}, "sites": [["Ba", "4c", 0, 0.1055, 0.25], ["Pd", "4c", 0, 0.3126, 0.25], ["As", "4c", 0, 0.4619, 0.25], ["As", "4c", 0, 0.7498, 0.25]], "relaxed_in": "r²SCAN", "starting_structure": "a calculated one from the Materials Project"}, "values": {"net_doping_per_cm3": [1e+18, 1e+19, 1e+20, 1e+21], "seebeck_coefficient_microvolt_per_K": {"300 K": [4, 4, 4, -1], "600 K": [1, 1, 1, -5], "900 K": [-5, -5, -5, -10]}, "seebeck_coefficient_with_scattering_by_density_of_states_microvolt_per_K": {"300 K": [-7, -7, -7, -2], "600 K": [-13, -13, -12, -5], "900 K": [-16, -16, -16, -9]}, "seebeck_coefficient_by_axis_microvolt_per_K": {"a": {"300 K": [19, 19, 19, 8], "600 K": [23, 23, 23, 9], "900 K": [18, 18, 17, 5]}, "b": {"300 K": [-7, -7, -7, -5], "600 K": [-11, -11, -10, -8], "900 K": [-12, -12, -12, -9]}, "c": {"300 K": [-4, -4, -4, -5], "600 K": [-12, -12, -12, -12], "900 K": [-20, -20, -20, -19]}}, "conductivity_over_relaxation_time_1e18_per_ohm_m_s": {"300 K": [270, 270, 270, 260], "600 K": [270, 270, 270, 270], "900 K": [280, 280, 280, 280]}, "conductivity_over_relaxation_time_by_axis_1e18_per_ohm_m_s": {"a": {"300 K": [300, 300, 290, 250], "600 K": [300, 300, 300, 270], "900 K": [310, 310, 310, 290]}, "b": {"300 K": [77, 77, 78, 83], "600 K": [78, 78, 78, 82], "900 K": [78, 78, 78, 81]}, "c": {"300 K": [440, 440, 440, 460], "600 K": [440, 440, 440, 460], "900 K": [440, 440, 440, 460]}}, "undoped_seebeck_coefficient_microvolt_per_K": {"300 K": 4, "600 K": 1, "900 K": -5}, "undoped_seebeck_coefficient_with_scattering_by_density_of_states_microvolt_per_K": {"300 K": -7, "600 K": -13, "900 K": -16}, "undoped_seebeck_coefficient_by_axis_microvolt_per_K": {"a": {"300 K": 19, "600 K": 23, "900 K": 18}, "b": {"300 K": -7, "600 K": -11, "900 K": -12}, "c": {"300 K": -4, "600 K": -12, "900 K": -20}}, "undoped_conductivity_over_relaxation_time_1e18_per_ohm_m_s": {"300 K": 270, "600 K": 270, "900 K": 280}, "undoped_conductivity_over_relaxation_time_by_axis_1e18_per_ohm_m_s": {"a": {"300 K": 300, "600 K": 300, "900 K": 310}, "b": {"300 K": 77, "600 K": 78, "900 K": 78}, "c": {"300 K": 440, "600 K": 440, "900 K": 440}}, "undoped_carriers_of_each_sign_per_cm3": {"300 K": 2.2e+21, "600 K": 2.2e+21, "900 K": 2.3e+21}, "fermi_level_above_the_conduction_band_bottom_eV": {"300 K": [0.46, 0.46, 0.46, 0.54], "600 K": [0.46, 0.46, 0.47, 0.54], "900 K": [0.46, 0.46, 0.47, 0.54]}, "conductivity_mass_in_electron_masses": {"300 K": [0.48, 0.48, 0.48, 0.49], "600 K": [0.48, 0.48, 0.49, 0.48], "900 K": [0.48, 0.48, 0.48, 0.48]}, "seebeck_mass_in_electron_masses": {"300 K": [0.91, 0.91, 0.9, 1.1], "600 K": [1.1, 1.1, 1.1, 1.2], "900 K": [1.2, 1.2, 1.2, 1.2]}, "highest_power_factor_over_relaxation_time_1e10_W_per_m_K2_s": {"300 K": null, "600 K": 0.58, "900 K": 2.6}, "doping_at_that_power_factor_per_cm3": {"300 K": null, "600 K": 1e+21, "900 K": 1e+21}, "seebeck_coefficient_at_that_power_factor_microvolt_per_K": {"300 K": null, "600 K": -5, "900 K": -10}, "overlap_of_these_bands_eV": 1.29}, "ground_state": {"method": "r²SCAN", "program": "dft", "energy_above_hull_meV_per_atom": 0, "magnetic_order": "none"}, "notes_on_the_results": {"notes": ["The undoped crystal's own electrons and holes change the coefficient by 10 μV/K or more up to 10²¹ per cm³ at 300 K, up to 10²¹ at 600 K and up to 10²¹ at 900 K, and the second set's often at heavier doping and lower temperature too. Those values, of which some even have their sign reversed, hang on the overlap, and on giving electrons and holes the same relaxation time. r²SCAN can close a real gap.", "The bands have an overlap of 1.29 eV, against an overlap of 1.28 eV without spin–orbit coupling. A narrow gap or an overlap can change much with the method, and these results with it.", "Within 0.3 eV of their bottom, the conduction bands have minima at a point near k = (0.39, 0.01, 0.08) (4 valleys) and at a point near k = (0.5, 0.5, 0.13) (2 valleys). Here k is in the reciprocal axes of the conventional cell. Valleys with a barrier of under 15 meV between them count as one. Where two bands cross, the interpolation can make the crossing look like a valley.", "The sums count the calculated bands' states within 1.2 eV of the band edges, with BoltzTraP2's limit on the Fermi function's argument (fd._FD_XMAX) set to 60. For the second set, our script finds the mean squared velocity at each energy in bins of 0.005 meV, on up to eight randomly shifted k-meshes.", "BoltzTraP2 interpolated the bands from 1,871 k-points that symmetry leaves distinct, and misses further points in and around the overlap by about 10 meV. The crystal's lattice planes lie up to 8.7 Å apart, so each k-point near a band edge was put on a line of 16 across the zone, at right angles to those planes. As a check, the sums were repeated with lines of half as many, and with a Fourier series that is smoother from one line to the next, and on a coarser mesh of the interpolated bands, each time with other random shifts. That changes the given tables of Seebeck coefficients and conductivities by 1% or less, with a coefficient's size taken as at least 86 μV/K and at most 500. Any that it changes by over 5%, or doesn't give, is null, as is an axis's coefficient wherever its conductivity is. So is any mass or power factor that rests on one, or itself changes by over 10%, or whose best doping isn't settled.", "If the real crystal has a gap, even HSE06 may leave it too narrow or closed, since the structure was relaxed without one, which can move the bonds that set it.", "The undoped values hang on the overlap, and the coefficient above all on the assumption that electrons and holes have the same relaxation time. At 300 and 600 K the two sets disagree even in its sign, so the bands alone don't settle it.", "The highest power factor is sought among the dopings of 10¹⁷ to 10²¹ per cm³ that give the coefficient the carriers' own sign, and leave the Fermi level within 0.5 eV of the overlap. At 600 and 900 K it is still rising at one of those limits. At 600 and 900 K its coefficient is under 100 μV/K in size, so the carriers' own conduction of heat would leave a poor thermoelectric."]}, "run_times": {"this_property": ["r²SCAN+SOC single point with band energies, 9 runs (8 atoms, 270 k-points): from 25 s (bands at 48 k-points) to 2.8 min (bands at 217 k-points) on 16 vCPUs, summing to 15 min.", "BoltzTraP2, band interpolation and Boltzmann transport, 4 runs (8 atoms, 9 bands): from 65 s to 2.5 min (both of those: 1,871 irreducible k-points) on 4 vCPUs (AMD EPYC), summing to 7.1 min.", "BoltzTraP2, band interpolation and search for valleys (8 atoms, 9 bands, 788 irreducible k-points): 33 s on 4 vCPUs (AMD EPYC).", "Together these used 4.4 vCPU-hours."]}}